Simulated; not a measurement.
{"subject": "A step of wet etching: the Si–Ge bond of Si(OH)₂–Ge on an edge of a ten-atom cage cut from silicon and capped with H, as on a (100) face, with Si elsewhere, attacked in water by water, with 3 further water molecules", "context": "The cluster is a free molecule that stands for one site of SiGe, with no lattice to hold it. The etchant is met in rinses and every aqueous bath. Clusters and etchants are crossed systematically, so this needn't be a workable etch, and one step's rate isn't a film's etch rate.", "cluster_smiles": "O[Si:1]1(O)[SiH]2[SiH2][SiH]3[SiH2][SiH]([SiH2]2)[SiH2][GeH:2]1[SiH2]3", "etchant_smiles": "[OH2:3]", "numbered_atoms": "1 is the centre, 2 leaves it, and 3 or an atom like it attacks. Protons on N, O, S and halogens are free to move, so the names are of the starting forms.", "total_charge": 0, "method": {"search": "A learned potential (OrbMol-v2), with a correction for the solvent that we fitted to DFT, searched at random for the complexes, intermediates and saddles, with protons passing directly or by way of the other molecules. It kept only paths on which the named etchant breaks the named bond, though a water may bind the centre too, and which leave the cluster's other bonds whole. So an attack by another of the molecules, on another bond or on a capping group may be faster. Most of that search ran on a quicker network that we taught to copy the potential, which then refined the lowest. All structures are closed shells, so no path by way of radicals, or of the solid's own electrons and holes, was searched.", "structures_and_vibrations": "B3LYP-D4 in PySCF, in a C-PCM continuum of water with SMD's radii (but at least 2 Å for metals), then converged the lowest candidates, followed each saddle downhill to both its ends by relaxations in short steps, and gave the vibrations, by differences of its forces. Its basis is def2-SVP on H to F, and def2-TZVP on heavier atoms without the main groups' f functions, with diffuse functions on N, chalcogens and halogens. Every structure, vibration and energy here is from DFT or beyond. ", "energies": "Final energies are single points by PySCF, in the def2-TZVPD basis with density fitting, in SMD's continuum of water at 25 °C, with SMD18's radii for Br and I and at least 2 Å for each metal. Elements past Kr have def2's scalar-relativistic core potentials, and there is no other relativity, no spin–orbit coupling and no counterpoise correction. The second continuum is C-PCM, with 1.2 times the van der Waals radii (1.32 Å for H, and at least 2.4 Å for metals) and no surface tensions. The values in a vacuum are on the same structures. There most ions with two or more negative charges don't bind their last electrons, which only the basis holds in.", "charges_and_bond_orders": "Charges, Wiberg's bond orders (both in intrinsic atomic orbitals) and frontier levels are ωB97M-V's in SMD. Atoms are numbered by their lines in that point's own structure, and angles are in degrees.", "free_energies": "A free energy adds to each method's energy the zero-point and thermal terms of a rigid rotor and harmonic oscillator, with Grimme's free-rotor entropy for soft modes, at 1 mol/L. Each state is the lowest arrangement that was found for it, with no symmetry number or entropy of conformers, so values are for one bond. Changes of conformer and of hydrogen bonds, the moves of protons away from an intermediate's centre or within the reactants' and products' complexes, and a metal's uptake of water are all taken to be fast.", "barriers_and_rates": "The barrier is the largest rise in free energy along the path, from the separate reactants, their complex, or any intermediate that is reached before that rise's top. B3LYP-D4, with estimated thermal terms, judges which minima off the path are so reached. But where such a minimum seemed deep enough to raise the barrier, and its way in lay within about 30 kJ/mol of that top, ωB97M-V at 25 °C settles it for all methods. Every method's barrier is along the path that is lowest by ωB97M-V, which needn't be its own lowest. Rates are Eyring's, with no tunnelling or recrossing. The continuum is that of pure water at 25 °C at every temperature, which is a rough stand-in for a hot or concentrated bath, and its own entropy is counted in the energy. Bringing molecules together costs a gas's entropy here, so a barrier from the separate reactants probably grows too fast with temperature, by roughly 15 kJ/mol in 100 K, and these rates give no reliable activation energy."}, "known_errors": "These calculations missed their check against measurements, in every method. On 31 measured rates of molecules in water, ωB97M-V's barriers are 13 kJ/mol (17%) off on average, which is over a hundredfold in rate. It orders 49 of 53 clearly different pairs of molecules' rates rightly, but its differences are about as far off as the measured ones are large. Against 19 etch rates of Si, Ge and their compounds, each taken as one site's barrier, it's 27 kJ/mol (30%) off, and orders only 16 of 21 clear pairs rightly, so it doesn't predict selectivities. Its 22 activation energies are 30 kJ/mol (51%) too low on average. No molecule tested an oxidation, fluoride's attack on Si, or any bond of Si or Ge but Si–O, and nothing tested HfO₂, ZrO₂, a low-k film or any III–V compound but AlN. For bonds of Ge, ωB97M-V rightly makes SiGe slower than Si in TMAH, but with a barrier 40 kJ/mol (46%) too high. That of Ge in H₂O₂ is 57 (83%) too high, which wrongly makes it slower than Si there, though it really etches far faster. In our own tests, three new searches in place of the one, with an earlier and less thorough way of following them up, moved 102 barriers by 4 kJ/mol (6%) on average, 13 of them by over 10, and by at most 26. Converging and vibrating the structures again in a triple-zeta basis on every atom moved 21 smaller cases' barriers by 1.2 kJ/mol (1.4%) on average, and by at most 4. The forces leave out the grid's response. Adding it, on a finer grid, moved 34 structures' free energies by 0.3 kJ/mol on average (0.4% of a typical barrier), and by at most 3.", "separate_reactants": {"about": "The zero of every level is the cluster alone at 1 mol/L, and the etchant together with its waters at 13.8 mol/L, which is pure water's 55.3 shared among such clusters, each in the continuum.", "cluster": {"centre": "Si2", "centre's_charge": 1.15, "centre's_neighbours": [{"atoms": "Si2–Ge11", "group": "GeH(Si)(Si), which leaves", "length_ang": 2.4, "bond_order": 0.89, "charge": -0.18}, {"atoms": "Si2–O1", "group": "OH", "length_ang": 1.663, "bond_order": 0.76, "charge": -0.9, "hydrogen_bonds_accepted": 0, "angle_from_the_leaving_atom": 110}, {"atoms": "Si2–O3", "group": "OH", "length_ang": 1.663, "bond_order": 0.76, "charge": -0.9, "hydrogen_bonds_accepted": 0, "angle_from_the_leaving_atom": 111}, {"atoms": "Si2–Si4", "group": "SiH(Si)(Si)", "length_ang": 2.342, "bond_order": 0.94, "charge": -0.01, "angle_from_the_leaving_atom": 111}], "highest_filled_eV": -8.875, "lowest_empty_eV": 0.431}, "etchant_with_its_waters": {"molecules": "4 H₂O", "highest_filled_eV": -11.552}}, "mechanism": "associative: the centre takes a new group, and the bond breaks afterwards", "lowest_path_found": [{"point": "the reactants' complex", "molecules": "GeSi₉H₁₆O₂ + 4 H₂O", "free_energy_at_25_C_kJ_per_mol": {"ωB97M-V": 8.0, "PBE0-D3(BJ)": 2.7, "r²SCAN-D4": 1.5, "LC-ωPBE-D3(BJ)": 8.3, "ωB97M-V in C-PCM": 13.9}, "energy_without_thermal_terms_by_ωB97M-V_kJ_per_mol": -48.7, "centre": "Si2", "centre's_charge": 1.16, "centre's_neighbours": [{"atoms": "Si2–Ge11", "group": "GeH(Si)(Si), which leaves", "length_ang": 2.41, "bond_order": 0.88, "charge": -0.2}, {"atoms": "Si2–O1", "group": "OH", "length_ang": 1.649, "bond_order": 0.8, "charge": -0.92, "hydrogen_bonds_accepted": 0, "angle_from_the_leaving_atom": 109}, {"atoms": "Si2–O3", "group": "OH", "length_ang": 1.661, "bond_order": 0.73, "charge": -0.9, "hydrogen_bonds_accepted": 1, "angle_from_the_leaving_atom": 111}, {"atoms": "Si2–Si4", "group": "SiH(Si)(Si)", "length_ang": 2.349, "bond_order": 0.92, "charge": -0.02, "angle_from_the_leaving_atom": 110}]}, {"point": "saddle 1", "what": "Between the two ends of its descents, Si2–O14 forms.", "unstable_mode_per_cm": "107i", "that_mode_mostly_changes": ["Si2–O14"], "free_energy_at_25_C_kJ_per_mol": {"ωB97M-V": 48.7, "PBE0-D3(BJ)": 50.3, "r²SCAN-D4": 46.9, "LC-ωPBE-D3(BJ)": 53.6, "ωB97M-V in C-PCM": 57.5}, "energy_without_thermal_terms_by_ωB97M-V_kJ_per_mol": -4.2, "centre": "Si2", "centre's_charge": 1.2, "centre's_neighbours": [{"atoms": "Si2–Ge11", "group": "GeH(Si)(Si), which leaves", "length_ang": 2.47, "bond_order": 0.81, "charge": -0.23}, {"atoms": "Si2–O1", "group": "OH", "length_ang": 1.683, "bond_order": 0.71, "charge": -0.86, "hydrogen_bonds_accepted": 1, "angle_from_the_leaving_atom": 99}, {"atoms": "Si2–O3", "group": "OH", "length_ang": 1.673, "bond_order": 0.74, "charge": -0.89, "hydrogen_bonds_accepted": 0, "angle_from_the_leaving_atom": 99}, {"atoms": "Si2–Si4", "group": "SiH(Si)(Si)", "length_ang": 2.353, "bond_order": 0.91, "charge": -0.03, "angle_from_the_leaving_atom": 102}, {"atoms": "Si2–O14", "group": "OH₂", "length_ang": 2.278, "bond_order": 0.2, "charge": -0.76, "hydrogen_bonds_accepted": 0, "angle_from_the_leaving_atom": 174}]}, {"point": "intermediate 1", "what": "an adduct", "molecules": "GeSi₉H₁₈O₃ + 3 H₂O", "free_energy_at_25_C_kJ_per_mol": {"ωB97M-V": 45.9, "PBE0-D3(BJ)": 44.6, "r²SCAN-D4": 39.6, "LC-ωPBE-D3(BJ)": 51.2, "ωB97M-V in C-PCM": 53.1}, "energy_without_thermal_terms_by_ωB97M-V_kJ_per_mol": -8.5, "centre": "Si2", "centre's_charge": 1.26, "centre's_neighbours": [{"atoms": "Si2–Ge11", "group": "GeH(Si)(Si), which leaves", "length_ang": 2.541, "bond_order": 0.72, "charge": -0.28}, {"atoms": "Si2–O1", "group": "OH", "length_ang": 1.68, "bond_order": 0.72, "charge": -0.9, "hydrogen_bonds_accepted": 0, "angle_from_the_leaving_atom": 94}, {"atoms": "Si2–O3", "group": "OH", "length_ang": 1.692, "bond_order": 0.69, "charge": -0.86, "hydrogen_bonds_accepted": 1, "angle_from_the_leaving_atom": 94}, {"atoms": "Si2–Si4", "group": "SiH(Si)(Si)", "length_ang": 2.365, "bond_order": 0.88, "charge": -0.06, "angle_from_the_leaving_atom": 97}, {"atoms": "Si2–O14", "group": "OH₂", "length_ang": 1.979, "bond_order": 0.33, "charge": -0.72, "hydrogen_bonds_accepted": 0, "angle_from_the_leaving_atom": 174}], "imaginary_modes_counted_as_real_per_cm": ["28i"]}, {"point": "saddle 2", "what": "Between the two ends of its descents, Si2–Ge11 breaks and H35 moves from O13 to O14.", "unstable_mode_per_cm": "330i", "that_mode_mostly_changes": ["O14–H35", "O13–H35"], "free_energy_at_25_C_kJ_per_mol": {"ωB97M-V": 48.4, "PBE0-D3(BJ)": 48.3, "r²SCAN-D4": 40.5, "LC-ωPBE-D3(BJ)": 68.0, "ωB97M-V in C-PCM": 57.3}, "energy_without_thermal_terms_by_ωB97M-V_kJ_per_mol": 9.6, "centre": "Si2", "centre's_charge": 1.51, "centre's_neighbours": [{"atoms": "Si2–Ge11", "group": "GeH(Si)(Si), which leaves", "length_ang": 3.443, "bond_order": 0.12, "charge": -0.5}, {"atoms": "Si2–O1", "group": "OH", "length_ang": 1.645, "bond_order": 0.77, "charge": -0.89, "hydrogen_bonds_accepted": 0, "angle_from_the_leaving_atom": 78}, {"atoms": "Si2–O3", "group": "OH", "length_ang": 1.662, "bond_order": 0.71, "charge": -0.88, "hydrogen_bonds_accepted": 1, "angle_from_the_leaving_atom": 77}, {"atoms": "Si2–Si4", "group": "SiH(Si)(Si)", "length_ang": 2.337, "bond_order": 0.9, "charge": -0.06, "angle_from_the_leaving_atom": 82}, {"atoms": "Si2–O13", "group": "OH₂", "length_ang": 1.708, "bond_order": 0.61, "charge": -0.77, "hydrogen_bonds_accepted": 0, "angle_from_the_leaving_atom": 174}], "other_changing_bonds": [{"atoms": "O13–H35", "length_ang": 1.141, "bond_order": 0.48}, {"atoms": "O14–H35", "length_ang": 1.285, "bond_order": 0.35}], "other_imaginary_modes_counted_as_real_per_cm": ["12i"]}, {"point": "intermediate 2", "what": "an intermediate with the bond broken and a new group on the centre", "molecules": "GeSi₉H₁₇O₃⁻ + H₃O⁺ + 2 H₂O", "free_energy_at_25_C_kJ_per_mol": {"ωB97M-V": 42.6, "PBE0-D3(BJ)": 41.3, "r²SCAN-D4": 32.7, "LC-ωPBE-D3(BJ)": 65.5, "ωB97M-V in C-PCM": 52.8}, "energy_without_thermal_terms_by_ωB97M-V_kJ_per_mol": -10.5, "centre": "Si2", "centre's_charge": 1.57, "centre's_neighbours": [{"atoms": "Si2–Ge11", "group": "GeH(Si)(Si), which leaves", "length_ang": 4.17, "bond_order": 0, "charge": -0.47}, {"atoms": "Si2–O1", "group": "OH", "length_ang": 1.645, "bond_order": 0.78, "charge": -0.9, "hydrogen_bonds_accepted": 0, "angle_from_the_leaving_atom": 94}, {"atoms": "Si2–O3", "group": "OH", "length_ang": 1.654, "bond_order": 0.71, "charge": -0.87, "hydrogen_bonds_accepted": 1, "angle_from_the_leaving_atom": 46}, {"atoms": "Si2–Si4", "group": "SiH(Si)(Si)", "length_ang": 2.335, "bond_order": 0.9, "charge": -0.07, "angle_from_the_leaving_atom": 82}, {"atoms": "Si2–O13", "group": "OH", "length_ang": 1.663, "bond_order": 0.72, "charge": -0.88, "hydrogen_bonds_accepted": 1, "angle_from_the_leaving_atom": 145}]}, {"point": "saddle 3", "what": "Between the two ends of its descents, H39 moves from O16 to Ge11 and H40 moves from O13 to O16.", "unstable_mode_per_cm": "484i", "that_mode_mostly_changes": ["O16–H39", "Ge11–H39"], "free_energy_at_25_C_kJ_per_mol": {"ωB97M-V": 47.0, "PBE0-D3(BJ)": 41.7, "r²SCAN-D4": 29.1, "LC-ωPBE-D3(BJ)": 61.5, "ωB97M-V in C-PCM": 60.1}, "energy_without_thermal_terms_by_ωB97M-V_kJ_per_mol": 6.4, "centre": "Si2", "centre's_charge": 1.59, "centre's_neighbours": [{"atoms": "Si2–Ge11", "group": "GeH(Si)(Si), which leaves", "length_ang": 4.267, "bond_order": 0, "charge": -0.4}, {"atoms": "Si2–O1", "group": "OH", "length_ang": 1.628, "bond_order": 0.8, "charge": -0.92, "hydrogen_bonds_accepted": 0, "angle_from_the_leaving_atom": 99}, {"atoms": "Si2–O3", "group": "OH", "length_ang": 1.63, "bond_order": 0.8, "charge": -0.92, "hydrogen_bonds_accepted": 0, "angle_from_the_leaving_atom": 142}, {"atoms": "Si2–Si4", "group": "SiH(Si)(Si)", "length_ang": 2.34, "bond_order": 0.88, "charge": -0.09, "angle_from_the_leaving_atom": 81}, {"atoms": "Si2–O16", "group": "OH₂", "length_ang": 1.71, "bond_order": 0.58, "charge": -0.78, "hydrogen_bonds_accepted": 0, "angle_from_the_leaving_atom": 37}], "other_changing_bonds": [{"atoms": "Ge11–H39", "length_ang": 1.951, "bond_order": 0.4}, {"atoms": "O13–H40", "length_ang": 1.468, "bond_order": 0.22}, {"atoms": "O16–H39", "length_ang": 1.149, "bond_order": 0.47}, {"atoms": "O16–H40", "length_ang": 1.052, "bond_order": 0.6}]}, {"point": "the products' complex", "molecules": "GeSi₉H₁₈O₃ + 3 H₂O", "free_energy_at_25_C_kJ_per_mol": {"ωB97M-V": -58.1, "PBE0-D3(BJ)": -37.7, "r²SCAN-D4": -52.1, "LC-ωPBE-D3(BJ)": -44.9, "ωB97M-V in C-PCM": -56.3}, "energy_without_thermal_terms_by_ωB97M-V_kJ_per_mol": -105.3, "centre": "Si2", "centre's_charge": 1.53, "centre's_neighbours": [{"atoms": "Si2–Ge11", "group": "GeH₂(Si)(Si), which leaves", "length_ang": 4.976, "bond_order": 0, "charge": 0.07}, {"atoms": "Si2–O1", "group": "OH", "length_ang": 1.651, "bond_order": 0.77, "charge": -0.93, "hydrogen_bonds_accepted": 0}, {"atoms": "Si2–O3", "group": "OH", "length_ang": 1.644, "bond_order": 0.75, "charge": -0.91, "hydrogen_bonds_accepted": 0}, {"atoms": "Si2–Si4", "group": "SiH(Si)(Si)", "length_ang": 2.326, "bond_order": 0.91, "charge": -0.03}, {"atoms": "Si2–O16", "group": "OH", "length_ang": 1.648, "bond_order": 0.77, "charge": -0.94, "hydrogen_bonds_accepted": 0}]}], "barrier": {"at_25_C_kJ_per_mol": {"ωB97M-V": 48.7, "PBE0-D3(BJ)": 50.3, "r²SCAN-D4": 46.9, "LC-ωPBE-D3(BJ)": 68.0, "ωB97M-V in C-PCM": 60.1}, "range_over_the_methods_kJ_per_mol": 21.1, "that_range_as_percent_of_ωB97M-V's_barrier": 43, "by_ωB97M-V_it_runs": "from the separate reactants to saddle 1", "its_parts_by_ωB97M-V_kJ_per_mol": {"energy_in_a_vacuum": 3.4, "the_continuum": -7.6, "zero_point_energy": 7.7, "thermal_enthalpy": 1.5, "minus_T_times_entropy": 43.7}, "the_same_rise_by_the_structures'_B3LYP-D4_kJ_per_mol": 63.4}, "rates": [{"celsius": 25, "barrier_by_ωB97M-V_kJ_per_mol": 48.7, "log10_of_the_rate_per_second_in_pure_water": {"ωB97M-V": 4.3, "PBE0-D3(BJ)": 4.0, "r²SCAN-D4": 4.6, "LC-ωPBE-D3(BJ)": 0.9, "ωB97M-V in C-PCM": 2.3}}, {"celsius": 80, "barrier_by_ωB97M-V_kJ_per_mol": 57.6, "log10_of_the_rate_per_second_in_pure_water": {"ωB97M-V": 4.3, "PBE0-D3(BJ)": 4.1, "r²SCAN-D4": 4.6, "LC-ωPBE-D3(BJ)": 1.5, "ωB97M-V in C-PCM": 2.5}}, {"celsius": 160, "barrier_by_ωB97M-V_kJ_per_mol": 71.5, "log10_of_the_rate_per_second_in_pure_water": {"ωB97M-V": 4.3, "PBE0-D3(BJ)": 4.2, "r²SCAN-D4": 4.7, "LC-ωPBE-D3(BJ)": 2.0, "ωB97M-V in C-PCM": 2.8}}], "net_reaction": {"about": "That bond's reaction with the neutral reagent, between separate molecules in the continuum with no explicit water, each at 1 mol/L but for water, which is pure. Against eight measured equilibria, ωB97M-V's net reactions are 28 kJ/mol (109%) too favourable for the four in which HF replaces a borate's OH, and 6 (47%) off on average for the rest.", "smiles": "O + O[Si]1(O)[SiH]2[SiH2][SiH]3[SiH2][SiH]([SiH2]2)[SiH2][GeH]1[SiH2]3 >> O[Si](O)(O)[SiH]1[SiH2][SiH]2[SiH2][GeH2][SiH2][SiH]([SiH2]2)[SiH2]1", "free_energy_at_25_C_kJ_per_mol": {"ωB97M-V": -60.1, "PBE0-D3(BJ)": -42.5, "r²SCAN-D4": -57.5, "LC-ωPBE-D3(BJ)": -48.2, "ωB97M-V in C-PCM": -62.3}, "energy_without_thermal_terms_by_ωB97M-V_kJ_per_mol": -86.3}, "other_saddles_or_held_points": {"about": "These are the structures' own B3LYP-D4 energies, with no thermal terms, above the reactants' complex. None is on the paths above.", "list": [{"between": ["the reactants' complex", "intermediate 2"], "is_a_saddle": true, "energy_kJ_per_mol": 71.7, "changing_bonds_ang": ["Si–Ge 2.66", "Si–O 1.83", "O–H 1.23", "O–H 1.19"]}, {"between": ["the reactants' complex", "an adduct"], "is_a_saddle": true, "energy_kJ_per_mol": 78.5, "changing_bonds_ang": ["Si–O 1.85", "O–H 1.16", "O–H 1.27"]}, {"between": ["the reactants' complex", "an intermediate with the bond broken and a new group on the centre"], "is_a_saddle": true, "energy_kJ_per_mol": 79.4, "changing_bonds_ang": ["Si–Ge 3.11"]}]}, "starts_in_the_search": 9868, "series": ["M(OH)₂–M′ in a ten-atom cage, as on a (100) face, in which what changes is the elements", "Si(OH)₂–Ge on an edge of a ten-atom cage cut from silicon and capped with H, as on a (100) face, with Si elsewhere with each etchant"], "structures_ang": {"the separate cluster": ["O 2.396 -1.048 -2.482", "Si 1.957 0.126 -1.388", "O 2.993 1.426 -1.440", "Si -0.138 0.924 -2.066", "Si -0.821 2.575 -0.543", "Si -0.976 1.686 1.625", "Si -2.504 -0.097 1.616", "Si -1.804 -1.776 0.129", "Si -1.653 -0.868 -2.031", "Si 0.284 -2.594 0.819", "Ge 1.867 -0.798 0.825", "Si 1.120 0.905 2.333", "H 3.134 -1.639 -2.262", "H 3.863 1.353 -1.016", "H -0.049 1.498 -3.440", "H 0.149 3.705 -0.560", "H -2.150 3.110 -0.949", "H -1.461 2.748 2.555", "H -3.848 0.401 1.209", "H -2.624 -0.662 2.989", "H -2.806 -2.882 0.126", "H -1.213 -1.916 -2.994", "H -2.998 -0.393 -2.458", "H 0.743 -3.668 -0.104", "H 0.164 -3.183 2.181", "H 3.261 -1.318 1.254", "H 2.102 2.024 2.358", "H 1.012 0.361 3.715"], "the reactants' complex": ["O -2.329 1.391 -1.012", "Si -0.735 1.143 -0.663", "O 0.139 1.741 -1.942", "Si -0.272 2.282 1.339", "Si -1.793 1.530 2.961", "Si -1.563 -0.784 3.283", "Si 0.622 -1.187 4.047", "Si 2.189 -0.498 2.440", "Si 1.928 1.794 1.999", "Si 1.830 -1.726 0.475", "Ge -0.350 -1.217 -0.373", "Si -1.930 -1.949 1.277", "O -0.599 0.404 -4.254", "O 2.652 0.983 -2.320", "O 1.653 -1.159 -3.724", "O -3.069 -0.135 -3.118", "H -2.698 0.844 -1.757", "H 1.113 1.511 -2.003", "H -0.422 3.754 1.139", "H -1.550 2.226 4.256", "H -3.181 1.855 2.527", "H -2.538 -1.234 4.320", "H 0.806 -2.639 4.325", "H 0.845 -0.450 5.322", "H 3.569 -0.744 2.952", "H 2.874 2.205 0.923", "H 2.268 2.575 3.221", "H 2.881 -1.405 -0.529", "H 1.924 -3.183 0.774", "H -0.592 -1.993 -1.692", "H -1.793 -3.411 1.529", "H -3.319 -1.702 0.800", "H -0.596 0.918 -5.075", "H -0.349 1.036 -3.539", "H 2.413 0.144 -2.789", "H 3.124 0.706 -1.520", "H 1.344 -1.837 -3.104", "H 0.834 -0.685 -3.996", "H -2.236 -0.036 -3.638", "H -3.095 -1.069 -2.859"], "saddle 1": ["O -1.326 2.453 0.334", "Si -0.114 1.574 -0.436", "O 0.814 2.388 -1.566", "Si 0.932 -0.117 0.822", "Si 2.250 -1.435 -0.611", "Si 0.960 -2.654 -2.146", "Si -0.540 -4.020 -0.962", "Si -1.943 -2.718 0.398", "Si -0.615 -1.513 1.908", "Si -3.114 -1.162 -0.902", "Ge -1.524 0.264 -1.985", "Si -0.260 -1.144 -3.456", "O 0.807 2.715 3.566", "O 1.130 2.984 0.850", "O -1.840 2.295 3.055", "O 3.777 2.527 0.223", "H -2.210 2.357 -0.054", "H 0.617 2.186 -2.492", "H 1.848 0.403 1.877", "H 3.057 -2.379 0.214", "H 3.211 -0.554 -1.338", "H 1.853 -3.507 -2.985", "H 0.215 -4.987 -0.116", "H -1.360 -4.811 -1.923", "H -2.874 -3.608 1.152", "H 0.147 -2.459 2.773", "H -1.489 -0.707 2.807", "H -3.979 -1.865 -1.892", "H -4.013 -0.366 -0.018", "H -2.346 1.225 -2.896", "H -1.140 -1.886 -4.402", "H 0.681 -0.327 -4.275", "H 1.222 1.883 3.837", "H -0.161 2.512 3.510", "H 1.051 2.879 1.831", "H 2.086 2.858 0.642", "H -1.693 2.325 2.081", "H -2.110 1.382 3.236", "H 4.161 3.252 -0.295", "H 3.829 1.756 -0.365"], "intermediate 1": ["O 1.107 2.424 -1.455", "Si 0.107 1.688 -0.324", "O -1.241 2.516 0.276", "Si 0.909 -0.182 0.881", "Si 2.260 -1.542 -0.479", "Si 1.032 -2.680 -2.121", "Si -0.625 -3.975 -1.078", "Si -2.066 -2.607 0.172", "Si -0.800 -1.503 1.806", "Si -3.009 -0.966 -1.204", "Ge -1.238 0.410 -2.060", "Si 0.006 -1.073 -3.479", "O 0.548 2.729 3.502", "O 1.102 2.867 0.915", "O -2.076 2.349 2.920", "O 3.740 2.509 0.623", "H 0.972 2.157 -2.375", "H -2.069 2.345 -0.196", "H 1.774 0.225 2.030", "H 2.964 -2.530 0.390", "H 3.311 -0.707 -1.129", "H 1.942 -3.571 -2.900", "H 0.007 -4.989 -0.185", "H -1.402 -4.719 -2.110", "H -3.107 -3.451 0.831", "H -0.171 -2.505 2.715", "H -1.697 -0.659 2.647", "H -3.809 -1.609 -2.287", "H -3.961 -0.154 -0.390", "H -1.956 1.386 -3.051", "H -0.852 -1.743 -4.499", "H 1.062 -0.327 -4.226", "H 0.939 1.927 3.882", "H -0.424 2.544 3.447", "H 0.900 2.800 1.898", "H 2.091 2.764 0.819", "H -1.834 2.381 1.965", "H -2.364 1.436 3.072", "H 4.001 1.688 1.071", "H 3.930 2.345 -0.314"], "saddle 2": ["O -2.842 0.083 -0.431", "Si -1.663 -0.044 0.708", "O -1.398 -1.585 1.273", "Si 0.235 1.309 0.542", "Si 0.267 2.562 -1.449", "Si 1.474 1.600 -3.216", "Si 3.582 0.974 -2.397", "Si 3.332 -0.751 -0.826", "Si 2.219 0.146 1.033", "Si 2.016 -2.481 -1.707", "Ge -0.222 -1.609 -1.998", "Si 0.300 -0.290 -3.957", "O -2.519 0.613 2.033", "O -1.497 0.661 4.230", "O -0.363 -1.700 3.893", "O -5.059 0.412 2.266", "H -2.581 -0.243 -1.310", "H -0.901 -2.149 0.654", "H 0.070 2.306 1.648", "H 0.858 3.888 -1.103", "H -1.144 2.816 -1.862", "H 1.649 2.653 -4.263", "H 4.438 0.505 -3.527", "H 4.277 2.143 -1.785", "H 4.685 -1.193 -0.369", "H 1.906 -0.925 2.022", "H 3.112 1.121 1.726", "H 2.059 -3.586 -0.697", "H 2.735 -3.030 -2.902", "H -0.832 -2.870 -2.756", "H 1.101 -0.919 -5.057", "H -0.934 0.226 -4.630", "H -0.979 -0.202 4.233", "H -3.539 0.519 2.101", "H -2.047 0.680 3.069", "H -0.844 1.378 4.295", "H 0.605 -1.668 3.832", "H -0.668 -1.782 2.962", "H -5.524 0.933 1.591", "H -5.364 -0.501 2.131"], "intermediate 2": ["O -1.686 2.411 -2.369", "Si -1.613 1.872 -0.816", "O -2.216 0.338 -0.680", "Si 0.585 2.129 -0.070", "Si 2.198 2.037 -1.781", "Si 3.280 -0.026 -2.064", "Si 3.957 -0.762 0.058", "Si 2.049 -1.315 1.307", "Si 0.938 0.702 1.769", "Si 0.807 -2.888 0.079", "Ge -0.198 -1.901 -1.890", "Si 1.886 -1.613 -3.089", "O -2.680 2.704 0.152", "O -3.798 1.660 2.451", "O -1.876 -2.092 2.839", "O -3.429 -0.631 1.402", "H -2.536 2.406 -2.839", "H -1.656 -0.380 -1.124", "H 0.617 3.526 0.463", "H 1.563 2.482 -3.054", "H 3.227 3.061 -1.434", "H 4.497 0.254 -2.888", "H 4.836 -1.960 -0.078", "H 4.760 0.291 0.746", "H 2.480 -1.860 2.632", "H -0.377 0.462 2.428", "H 1.774 1.456 2.750", "H 1.736 -4.053 -0.088", "H -0.240 -3.417 1.019", "H -0.603 -3.276 -2.584", "H 1.659 -1.108 -4.481", "H 2.735 -2.836 -3.270", "H -4.728 1.925 2.530", "H -2.573 3.667 0.216", "H -3.639 0.239 1.917", "H -3.445 2.155 1.673", "H -1.283 -1.528 3.364", "H -1.280 -2.611 2.268", "H -2.938 -0.316 0.571", "H -2.788 -1.200 1.965"], "saddle 3": ["O -0.116 -3.526 -1.051", "Si -0.745 -2.061 -1.377", "O -1.763 -2.270 -2.632", "Si -1.766 -1.017 0.453", "Si -0.725 -1.494 2.514", "Si 0.726 0.134 3.383", "Si -0.267 2.245 3.148", "Si -0.489 2.729 0.863", "Si -2.123 1.270 0.020", "Si 1.591 2.567 -0.214", "Ge 2.528 0.349 -0.076", "Si 2.809 0.138 2.305", "O -0.036 0.756 -3.569", "O -2.665 -0.008 -3.851", "O 2.172 -3.353 0.337", "O 0.537 -1.086 -1.949", "H 0.708 -3.551 -0.490", "H -2.174 -1.480 -3.065", "H -3.115 -1.657 0.525", "H -1.832 -1.685 3.496", "H -0.022 -2.804 2.403", "H 0.876 -0.175 4.839", "H 0.585 3.274 3.811", "H -1.601 2.279 3.816", "H -1.051 4.107 0.716", "H -3.423 1.636 0.655", "H -2.294 1.458 -1.447", "H 2.428 3.676 0.343", "H 1.349 2.939 -1.645", "H 4.011 0.644 -0.522", "H 3.493 -1.142 2.663", "H 3.624 1.218 2.942", "H -1.001 0.632 -3.743", "H 0.047 1.624 -3.141", "H -3.065 -0.105 -4.730", "H -3.297 0.518 -3.334", "H 2.021 -3.368 1.296", "H 2.421 -2.429 0.145", "H 1.324 -0.680 -1.216", "H 0.321 -0.306 -2.622"], "the products' complex": ["O 0.819 0.106 -2.616", "Si -0.280 0.885 -1.661", "O 0.220 0.917 -0.095", "Si -2.283 -0.295 -1.597", "Si -1.789 -2.582 -1.470", "Si -0.745 -3.149 0.554", "Si -2.229 -2.593 2.285", "Si -2.553 -0.270 2.340", "Si -3.459 0.445 0.293", "Si -0.551 0.761 3.029", "Ge 1.356 -0.667 2.775", "Si 1.363 -2.146 0.894", "O 2.797 1.803 0.311", "O 1.696 3.586 -3.266", "O 3.204 1.447 -2.378", "O -0.527 2.412 -2.230", "H 1.737 0.471 -2.624", "H 1.127 1.244 0.110", "H -3.093 -0.029 -2.820", "H -3.046 -3.378 -1.570", "H -0.927 -2.967 -2.623", "H -0.546 -4.629 0.557", "H -1.689 -3.055 3.595", "H -3.529 -3.287 2.061", "H -3.583 0.031 3.380", "H -4.859 -0.066 0.238", "H -3.534 1.934 0.271", "H -0.346 2.093 2.409", "H -0.699 0.993 4.497", "H 1.404 -1.567 4.036", "H 2.313 -3.251 1.214", "H 1.869 -1.486 -0.333", "H 2.867 2.720 0.621", "H 3.224 1.269 1.001", "H 2.352 2.882 -3.051", "H 1.690 3.642 -4.233", "H 3.244 1.556 -1.398", "H 4.088 1.167 -2.660", "H 2.658 0.171 2.800", "H 0.243 2.884 -2.646"]}, "run_times": ["search by a learned potential (OrbMol-v2) plus a model of solvation (40 atoms): 927 s on 32 vCPUs (AMD EPYC).", "convergence of saddles, with the descents to their ends, by B3LYP-D4 in C-PCM water, in PySCF, 10 runs (40 atoms): 1,273 to 7,559 s each on 32 vCPUs (AMD EPYC, Intel Xeon).", "relaxation of the lowest candidates by B3LYP-D4 in C-PCM water, in PySCF, 4 runs (40 atoms): 1,266 to 1,841 s each on 32 vCPUs (AMD EPYC, Intel Xeon).", "vibrations by B3LYP-D4 in C-PCM water, in PySCF, 27 runs (28 to 40 atoms): 830 to 4,160 s each on 32 vCPUs (AMD EPYC, Intel Xeon).", "def2-TZVPD single points in PySCF, in four functionals in SMD water, and in ωB97M-V also in C-PCM and a vacuum, 11 runs (40 atoms): 1,049 to 2,007 s each on 16 vCPUs (AMD EPYC, Intel Xeon).", "search by a learned potential (OrbMol-v2) plus a model of solvation, 3 runs (12 to 31 atoms): 287 to 592 s each on 16 vCPUs (AMD EPYC).", "relaxation of the lowest candidates by B3LYP-D4 in C-PCM water, in PySCF, 2 runs (28 to 31 atoms): 655 to 1,621 s each on 16 vCPUs (AMD EPYC, Intel Xeon).", "relaxation of the lowest candidates by B3LYP-D4 in C-PCM water, in PySCF, 2 runs (3 to 12 atoms): 17 to 133 s each on 4 vCPUs (AMD EPYC).", "vibrations by B3LYP-D4 in C-PCM water, in PySCF, 2 runs (3 to 12 atoms): 7 to 235 s each on 4 vCPUs (AMD EPYC, Intel Xeon).", "search by a learned potential (OrbMol-v2) plus a model of solvation (3 atoms): 10 s on 4 vCPUs (AMD EPYC).", "def2-TZVPD single points in PySCF, in four functionals in SMD water, and in ωB97M-V also in C-PCM and a vacuum, 2 runs (28 to 31 atoms): 785 to 1,054 s each on 8 vCPUs (Intel Xeon).", "def2-TZVPD single points in PySCF, in four functionals in SMD water, and in ωB97M-V also in C-PCM and a vacuum, 2 runs (3 to 12 atoms): 18 to 81 s each on 4 vCPUs (AMD EPYC)."]}